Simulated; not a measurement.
{"formula": "NiCuGa", "space_group": "Cm", "property": "electric field gradients and quadrupole couplings", "method": {"name": "r²SCAN", "program": "our DFT code", "known_error": "In our tests on 74 crystals, 83 quadrupole couplings of various elements lay typically 10% from the measured ones, and within 25% four times in five, though small ones can be far off."}, "notes": ["The gradients are for atoms at rest. Vzz is the tensor's principal value of largest size. A coupling is the size of eQVzz/h, for the isotope's tabulated quadrupole moment Q (Stone, IAEA, INDC(NDS)-0833, 2021). A site's number counts its element's sites in the structure's order."], "caution": "Some of these results are doubtful; see the notes after them.", "values": {"sites": {"Ni1": {"Vzz_1e21_V_per_m2": 1.52, "asymmetry": 0.34, "isotope": "61Ni", "quadrupole_coupling_size_MHz": 5.96, "highest_NQR_line_MHz": 3.03}, "Ni2": {"Vzz_1e21_V_per_m2": -2.89, "asymmetry": 0.36, "isotope": "61Ni", "quadrupole_coupling_size_MHz": 11.3, "highest_NQR_line_MHz": 5.79}, "Cu1": {"Vzz_1e21_V_per_m2": 1.39, "asymmetry": 0.96, "Vzz_axis": "along b", "isotope": "63Cu", "quadrupole_coupling_size_MHz": 7.38, "highest_NQR_line_MHz": 4.22}, "Cu2": {"Vzz_1e21_V_per_m2": 2.68, "asymmetry": 0.28, "Vzz_axis": "at 73° to its shortest bond (to Ga)", "isotope": "63Cu", "quadrupole_coupling_size_MHz": 14.3, "highest_NQR_line_MHz": 7.22}, "Ga1": {"Vzz_1e21_V_per_m2": 4.91, "asymmetry": 0.3, "isotope": "69Ga", "quadrupole_coupling_size_MHz": 20.3, "highest_NQR_line_MHz": 10.3}, "Ga2": {"Vzz_1e21_V_per_m2": -0.41, "asymmetry": 0.96, "isotope": "69Ga", "quadrupole_coupling_size_MHz": 1.69, "highest_NQR_line_MHz": 0.964}}}, "structure": {"cell": {"a": 7.306, "b": 3.886, "c": 5.031, "beta": 96.17}, "sites": [["Ni", "2a", 0, 0, 0], ["Ni", "2a", 0.3229, 0, 0.6906], ["Cu", "2a", 0.3306, 0, 0.1888], ["Cu", "2a", 0.6592, 0, 0.3628], ["Ga", "2a", 0.6664, 0, 0.8739], ["Ga", "2a", 0.9891, 0, 0.5028]], "relaxed_in": "r²SCAN", "starting_structure": "a calculated one from the Alexandria database"}, "ground_state": {"method": "r²SCAN", "program": "our DFT code", "energy_above_hull_meV_per_atom": 43, "magnetic_order": "none"}, "notes_on_the_results": {"notes": ["By Löwdin's projections, Cu1's d orbitals hold 9.74 electrons, and dxy + dx²−y² − (dxz + dyz)/2 − dz² is +0.01, with z along the axis of Vzz; Cu2's d orbitals hold 9.73 electrons, and dxy + dx²−y² − (dxz + dyz)/2 − dz² is +0.01, with z along the axis of Vzz. These counts move charge from anions to cations, so they compare only between sites with like neighbours, and to about 0.03 electron. A positive imbalance makes Vzz more positive, but uneven p orbitals, which aren't counted, often outweigh it.", "The gradient at Ni1 and Ni2 is less sure than the known error says. In our repeats of gradients over 0.3 × 10²¹ V/m² that passed our other checks, our DFT code's and VASP's sizes differed by over a quarter at 17 of 48 sites of Ni and 12 of 44 of Ir, against 4% of all others.", "At Ni1, Ni2, Ga1 and Ga2, a coarser mesh of k-points may change the gradient by up to a quarter, or by 0.04 × 10²¹ V/m² where it is small.", "Where the asymmetry is near 1, Vzz's sign and axis say little."]}, "run_times": {"this_property": ["Our DFT code, r²SCAN single point with electric field gradients, 2 runs (6 atoms): 40 s (2,560 k-points) and 76 s (5,808 k-points) on 16 vCPUs (AMD EPYC).", "Our DFT code, r²SCAN single point (6 atoms, 1,352 k-points): 86 s on 4 vCPUs (AMD EPYC).", "Together these used 37 vCPU-minutes."]}}